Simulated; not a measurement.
{"step": "W(CH)* → W* + CH*", "face": "W(110)", "about": "Part of a network of reactions for the thermal atomic layer deposition of W on itself. The slab was cut from the crystal at rev-vdW-DF2's lattice (a = 3.172 Å), and is 6.7 Å thick, with its lowest 50% of atoms held. In rev-vdW-DF2's tests of this slab with Cl, CO and an adatom, a finer k-mesh than the energies' moved an energy of adsorption by up to 0.04 eV (2.1%), a wider cell (where the site was the same) by 0.010 eV (0.5%), and more held layers by 0.02 eV (0.8%), where the percentages are of those energies' mean size.", "method": "Plane-wave PAW DFT in our DFT code. rev-vdW-DF2 made the structures and vibrations, from starts that learned potentials proposed, and r²SCAN+rVV10, optB88-vdW and RPBE are single points on those structures. optB88-vdW is close kin to rev-vdW-DF2, so their agreement shows little, and RPBE has no dispersion, so it binds large fragments too weakly. A star marks what is adsorbed. Each fragment is alone in its cell on a clean face, where a film that grows is crowded and rough. Energies are electronic, with no zero-point energy unless they say so. The slab is W64, with its lowest 32 atoms held, in a cell of 1.14 nm² by 22.5 Å, with a dipole correction. Its k-mesh is 3×3 for structures and 3×3 for energies, which are extrapolated from a Gaussian smearing of 0.2 eV. Each energy had a search for lower electronic states. rev-vdW-DF2's also tested for a magnet, and the other methods have spin only where it found one. Wavenumbers are with the slab held still, so by the reduced mass the stretch of a bond to one of its atoms is too low, by up to about half where that atom is much the lighter. Reactants and products are each at their lowest found, and apart, from runs that aren't among those timed here. Atoms count as bonded within 1.22 times the sum of their covalent radii plus 0.1 Å, and hollows of different stacking aren't told apart.", "search": "The learned potential PET-MAD began 18 scans and 40 guesses with the bonds half made, and refined the lowest, which it also tried at 24 other places. Another learned potential climbed from 32 copies of the lowest tops. DFT tried 2 of the lowest paths, and a lower one may exist. Moves between sites and conformers are taken to be faster than the step. One calculator jumped between all these structures, which is the likely cause of any warning on its trajectory's energy.", "known_errors": ["Against 15 barriers of small molecules on Ru, Rh, Ir and NiAl, derived from measurements (three are those of functionals that match molecular beams, one of them RPBE), the mean absolute error was 0.41 eV (46% of the mean size) in rev-vdW-DF2, 0.50 (55%) in r²SCAN+rVV10, 0.35 (39%) in optB88-vdW and 0.16 (18%) in RPBE. On average rev-vdW-DF2 put the 7 from the gas 0.56 eV (77%) too low, the 5 splittings on the surface 0.29 eV (31%) too low and the 3 recombinations 0.28 eV (22%) too high. In rev-vdW-DF2, 29 differences between them of over 0.2 eV (0.87 on average) were 58% off, and 86% had the right sign. So rev-vdW-DF2 missed our pass mark (0.2 eV and 25%, with differences under 50% off and 85% right in sign). RPBE met it. Trends between faces are barely tested. No measured case had a halogen, a precursor or a large ligand, or was on Mo or a silicide.", "In all 26 whole reactions that were checked against tabulated enthalpies (of metal halides, carbonyls and RuO₄), all four methods put the way from the gaseous precursor to the film too far uphill, by a mean 1.6 to 1.9 eV a molecule (47% to 57% of the mean size). Their spread doesn't show this error, and how it's shared among the steps is unknown.", "A random 162 steps were searched again on PET-MAD alone, about three times as hard and from another seed. In rev-vdW-DF2 its top was over 0.1 eV lower (about 14% of a typical barrier) in 24, and that much higher in 11. Only 10 of the lower ones were converged saddles that lead to the products, and those were at most 0.5 eV lower.", "As a test of the program alone, VASP made r²SCAN+rVV10 single points on the same structures for 1099 steps of smaller fragments without spin. Its barriers differed from our DFT code's by a mean 0.004 eV (0.6% of their mean size), and by at most 0.03."], "outcome": "The top is a saddle that was converged on DFT's forces, with a negative curvature along its mode. DFT relaxations from its two sides gave the structures before and after it. Those could stop at 0.05 eV/Å, so either may be a shelf and no true minimum.", "top_above_the_reactants_eV": {"rev-vdW-DF2": 0.12, "r²SCAN+rVV10": 0.08, "optB88-vdW": 0.09, "RPBE": 0.11, "range": "0.04 eV, of values near zero (0.04 eV without RPBE)"}, "reaction_energy_eV": {"rev-vdW-DF2": -0.35, "r²SCAN+rVV10": -0.45, "optB88-vdW": -0.38, "RPBE": -0.43, "range": "0.10 eV, 25% of their mean size (0.10 eV without RPBE)", "signs": "agree"}, "rates": {"about": "By transition-state theory, at kT/h over the highest in free energy of the top and the two sides, with no tunnelling, diffusion or count of equivalent paths. Where two fragments meet, a constant is per site, and is to be multiplied by both coverages. The adsorbate's atoms vibrate harmonically on a rigid slab, with imaginary modes and those under 50 cm⁻¹ raised to that, which understates the entropy of what is loosely bound.", "°C": [200, 300, 400], "forward": {"rev-vdW-DF2_zero_point_change_to_the_top_eV": 0.0, "rev-vdW-DF2_prefactor_over_the_top_at_300_°C_per_s": "2.5e+12", "log10_rate_constant_per_s": {"rev-vdW-DF2": [11.1, 11.4, 11.5], "r²SCAN+rVV10": [11.5, 11.7, 11.8], "optB88-vdW": [11.4, 11.6, 11.7], "RPBE": [11.2, 11.4, 11.6], "range": [0.4, 0.3, 0.3], "range_without_RPBE": [0.4, 0.3, 0.3]}}, "backward": {"rev-vdW-DF2_zero_point_change_to_the_top_eV": -0.02, "rev-vdW-DF2_prefactor_over_the_top_at_300_°C_per_s": "2.3e+12", "log10_rate_constant_per_s": {"rev-vdW-DF2": [7.5, 8.4, 9.0], "r²SCAN+rVV10": [6.8, 7.8, 8.5], "optB88-vdW": [7.5, 8.3, 9.0], "RPBE": [6.8, 7.8, 8.5], "range": [0.7, 0.6, 0.5], "range_without_RPBE": [0.7, 0.6, 0.5]}}}, "in_rev-vdW-DF2": {"apart": {"W(CH)*": "W to 4 W; C to 3 W", "W*": "W to 4 W", "CH*": "C to 4 W"}, "along_the_path": {"before": {"eV_against_the_top_on_the_structures_mesh": -0.13, "parting_W1–C2_Å": 2.17, "bonded": "W to 4 W; C to 3 W"}, "top": {"eV_against_the_top_on_the_structures_mesh": 0.0, "parting_W1–C2_Å": 2.73, "bonded": "W to 4 W; C to 3 W"}, "after": {"eV_against_the_top_on_the_structures_mesh": -0.02, "parting_W1–C2_Å": 3.14, "bonded": "W to 4 W; C to 4 W"}}, "at_the_top": {"bonds_to_the_slab_Å": {"W1–W(s)": [2.46, 2.46, 2.69, 2.94], "C2–W(s)": [2.1, 2.13, 2.4]}, "own_bonds_Å": {"C2–H3": 1.1}, "bader_charge_e": -1.06, "bader_charges_e": {"W1": -0.05, "C2": -1.07, "H3": 0.05}, "work_function_eV": {"clean": 5.02, "with_it": 4.49}, "d_band_centre_of_the_bonded_atoms_when_clean_eV": 0.0, "largest_move_of_a_slab_atom_Å": 0.15, "wavenumbers_cm-1": "28i 104 145 185 449 541 656 691 2947", "structure_Å": "W1 0.00 0.00 1.85; C2 0.81 -2.56 1.36; H3 0.78 -2.70 2.45; W(s) 1.95 -1.30 0.07; W(s) 1.03 1.26 0.00; W(s) -0.85 -1.43 0.04; W(s) -1.72 1.17 0.14; W(s) 0.05 -4.01 0.04"}}, "run_times": ["a search for a fragment's poses with the learned potential PET-MAD (67 atoms): 95 s on 16 vCPUs (Intel Xeon).", "a search for a step's saddles with the learned potential PET-MAD (67 atoms): 306 s on 16 vCPUs (Intel Xeon).", "rev-vdW-DF2 search for a saddle and its ends in our DFT code, with the learned potential PET-MAD choosing the steps (67 atoms): 1,434 s on 16 vCPUs (Intel Xeon).", "rev-vdW-DF2 relaxation of a slab in our DFT code (64 atoms): 78 s on 16 vCPUs (Intel Xeon).", "rev-vdW-DF2 single point on a slab in our DFT code, with a search for lower electronic states, 3 runs (64 to 67 atoms): 35 to 441 s each on 16 vCPUs (AMD EPYC, Intel Xeon).", "r²SCAN+rVV10 single point on a slab in our DFT code, with a search for lower electronic states, 2 runs (64 to 67 atoms): 196 to 260 s each on 16 vCPUs (Intel Xeon).", "optB88-vdW single point on a slab in our DFT code, with a search for lower electronic states, 2 runs (64 to 67 atoms): 75 to 140 s each on 16 vCPUs (AMD EPYC).", "RPBE single point on a slab in our DFT code, with a search for lower electronic states, 2 runs (64 to 67 atoms): 36 to 55 s each on 16 vCPUs (AMD EPYC).", "searches for saddles and their ends with a learned potential, and not DFT (67 atoms): 11 s on one shared H100.", "rev-vdW-DF2 force constants of an adsorbate by finite differences in our DFT code (67 atoms): 529 s on 16 vCPUs (AMD EPYC)."]}